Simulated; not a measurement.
{"formula": "Ra3Y2MoO9", "space_group": "P-3m1", "property": "spin–orbit splittings at the band edges", "method": {"name": "r²SCAN with spin–orbit coupling", "program": "dft", "known_error": "In our tests on 11 semiconductors with no atom heavier than tellurium, r²SCAN's split-off energies were typically 5% under the measured ones (in Carrier and Wei, arXiv:cond-mat/0403409), while its gaps are usually too narrow, and its spin splittings have had only one test against measurement (Sakano et al., arXiv:1205.3005)."}, "notes": ["The bands, and so the gap, were made self-consistent with spin–orbit coupling, with no atom moved.", "The crystal has an inversion, which with time reversal keeps every level twofold, so no band's spins are split.", "The remaining notes are on the crystal's structure and ground state.", "Nearly all the compounds of Ra from which the hull is built are copies of like elements' compounds, so a missing competing phase is likelier than usual.", "The gap in r²SCAN is typically 20 to 30% too narrow, by our tests."], "values": {"r²SCAN_gap_without_the_coupling_eV": 2.32, "r²SCAN_gap_with_the_coupling_eV": 2.27, "valence_top_at": "Γ", "conduction_bottom_at": "L", "valence_split_off_energy_eV": 0.066, "valence_spin_splitting_meV": 0, "valence_spin_splitting_coefficient_α_eV_Å": 0, "conduction_spin_splitting_meV": 0, "conduction_spin_splitting_coefficient_α_eV_Å": 0}, "structure": {"cell": {"a": 6.092, "c": 7.446}, "sites": [["Ra", "1a", 0, 0, 0], ["Ra", "2d", "1/3", "2/3", 0.3229], ["Y", "2d", "1/3", "2/3", 0.8319], ["Mo", "1b", 0, 0, 0.5], ["O", "3e", 0.5, 0, 0], ["O", "6i", 0.1506, 0.8494, 0.6481]], "relaxed_in": "r²SCAN", "starting_structure": "a guess, made by putting other elements into another crystal's structure, with its cell estimated from like compounds, by learned potentials and a fit to DFT's volumes"}, "ground_state": {"method": "r²SCAN", "program": "dft", "energy_above_hull_meV_per_atom": 0, "magnetic_order": "none"}, "notes_on_the_results": {"notes": ["Without the coupling, the valence edge at A has three levels within 22 meV. With it, the second pair of levels there lies 26 meV lower than the first, and the third 81 meV lower. That fits one threefold level which the crystal field has split, with a split-off energy of 66 meV, though the levels' orbitals weren't examined.", "Without the coupling, the conduction edge isn't a threefold level that lies clear of the other bands, so it gets no split-off energy."]}, "run_times": {"this_property": ["r²SCAN+SOC single point with band energies (15 atoms, 36 k-points, with a search for the band edges over many further k-points): 3.5 min on 16 vCPUs (Intel Xeon)."]}}